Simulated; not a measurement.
{"formula": "LiI", "space_group": "Fm-3m", "property": "the electronic permittivity and Born charges in a chosen functional, on the same structure", "method": {"name": "the electrons' response, starting from the crystal as relaxed in r²SCAN+rVV10", "program": "our DFT code", "settings": {"functional": "pbesol"}, "run_in": "PBEsol", "as_run": ["Our DFT code calculated the response to a field by perturbation theory in PBEsol, on the structure from r²SCAN+rVV10."], "by_quantity": ["birefringence: PBEsol, on the structure from r²SCAN+rVV10, of the electrons alone, at long wavelengths; in size", "electronic permittivity: PBEsol, on the structure from r²SCAN+rVV10", "refractive index: PBEsol, on the structure from r²SCAN+rVV10, of the electrons alone, at long wavelengths"], "in_general": "Perturbation theory in the chosen functional, with no U, gives the electrons' response to a uniform field, with local fields and exchange and correlation. The structure and magnetic order stay the ground state's, so a difference between functionals is the electrons' alone. Against about 20 crystals' measurements, the mean permittivity in PBEsol was typically 10% high, in r²SCAN 4% high and in HSE06 2% off, more at narrow gaps. Our DFT code, or in a repeat VASP, gives the permittivity and the Born charges, and our own scripts impose the crystal's symmetry and the charges' sum rule, and take square roots for the indices."}, "notes": ["Our DFT code calculated the response to a field by perturbation theory in PBEsol, on the structure from r²SCAN+rVV10."], "values": {"electronic_permittivity_in_PBEsol": 4.25, "refractive_index_in_PBEsol": 2.062, "birefringence_in_PBEsol": 0}, "structure": {"cell": {"a": 5.964}, "sites": [["Li", "4a", 0, 0, 0], ["I", "4b", 0.5, 0.5, 0.5]], "relaxed_in": "r²SCAN+rVV10", "starting_structure": "a measured one from the Crystallography Open Database"}, "notes_on_the_results": {"notes": ["Electronic permittivity ε∞, with the ions held: 4.25. Well below the gap and above the vibrations, the mean gives a refractive index of 2.062.", "Born charges in e, as means over directions: Li +1.31, I −1.31."]}, "run_times": {"this_calculation": ["Our DFT code, PBEsol single point (2 atoms, 6×6×6 k-mesh): 2 s on 4 vCPUs (Intel Xeon).", "Our DFT code, PBEsol DFPT permittivity and Born charges with their ground state (2 atoms, 6×6×6 k-mesh, 6×6×6 k-mesh for the field's response in a reduced basis): 5 s on 4 vCPUs (Intel Xeon).", "Together these used 28 vCPU-seconds."]}}